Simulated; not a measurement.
{"formula": "Sr4Se3S", "space_group": "R-3m", "property": "point defect", "of": {"defect": "S vacancy"}, "method": {"name": "DD-RSH-CAM supercell at one k-point, with the atoms held where r²SCAN+rVV10 left them after a search in PBEsol, and corrected for its size", "program": "VASP 6.6.1, with our DFT code for the band gap and the permittivities, and pydefect 0.10.1 for the correction", "known_error": "Seven anion vacancies' levels were 0.2 eV from measured ones on average."}, "notes": ["Charges from +2 to 0 were calculated, in a supercell of 56 atoms whose images lie 11.6 Å apart. There, at one mean-value k-point, away from Γ, VASP relaxed six defect structures with PBEsol, and then, with r²SCAN+rVV10, the best at each charge that the defect held. A relaxation stops, often at its first step in the second functional, once it is predicted to gain under 4 meV more in the first or 8 meV in the second, and that gain is counted. One that runs out of steps may have up to 50 meV left. The size correction (after Kumagai and Oba) uses a static permittivity of 10.2.", "The remaining notes are on the crystal's structure and ground state.", "The gap in r²SCAN+rVV10 is typically 20 to 30% too narrow, by our tests."], "caution": "Some of these results are doubtful; see the notes after them.", "values": {"host_band_gap_eV": 3.78, "stable_charges": [2, 1, 0], "further_charges_may_be_stable": true, "transition_levels": [{"charges": "+2/+1", "above_valence_band_eV": 1.84, "below_conduction_band_eV": 1.94}, {"charges": "+1/0", "above_valence_band_eV": 2.98, "below_conduction_band_eV": 0.8}]}, "structure": {"cell": {"a": 4.373, "c": 42.869}, "sites": [["Sr", "6c", 0, 0, 0.127], ["Sr", "6c", 0, 0, 0.3757], ["Se", "3a", 0, 0, 0], ["Se", "6c", 0, 0, 0.2486], ["S", "3b", 0, 0, 0.5]], "relaxed_in": "r²SCAN+rVV10", "starting_structure": "a calculated one from the Materials Project"}, "ground_state": {"method": "r²SCAN+rVV10", "program": "our DFT code", "energy_above_hull_meV_per_atom": 4, "magnetic_order": "none"}, "notes_on_the_results": {"notes": ["VASP then ran DD-RSH-CAM on three of the defect's structures and on the perfect cell, with the atoms held. Those are the states that were stable in r²SCAN or might become so, and the hybrid hasn't tested any other charge. The valence-band top is the perfect cell's highest level, moved by r²SCAN's step from its k-point to the true top, and the gap of 3.8 eV is DD-RSH-CAM's by our DFT code. DD-RSH-CAM's share of exact exchange falls from 100% at short range to 22% at long range, which is the inverse of the crystal's electronic permittivity, and is half way between at 0.4 Å.", "As the Fermi level rises through the gap, the defect's charge goes from +2 to +1, then 0. (+2/+1) lies 1.84 eV above the valence-band top and 1.94 eV below the conduction-band bottom. (+1/0) lies 2.98 eV above the valence-band top and 0.80 eV below the conduction-band bottom. No negative state was found to be stable in the gap.", "Counting from the valence-band top, the study from r²SCAN+rVV10's energies, in HSE06's gap of 3.1 eV, has (+2/+1) at 1.24 eV; (+1/0) at 2.50 eV. That puts (+2/+1) 1.85 eV and (+1/0) 0.59 eV below HSE06's conduction-band bottom.", "At a charge of +2, its 6 nearest Sr (at first 3.04 Å away) move about 0.3 Å outwards. At a charge of +1, with one unpaired electron and 62% of the atoms' spin on six Sr, its 6 nearest Sr (at first 3.04 Å away) move about 0.15 Å outwards. At a charge of 0, its 6 nearest Sr (at first 3.04 Å away) move about 0.05 Å outwards.", "No run was made at a negative charge, since the search stops where PBEsol shows no level of the defect's own for more electrons, so such a state isn't ruled out."]}, "run_times": {"this_property": ["Our DFT code, r²SCAN DFPT permittivity and Born charges with their ground state (8 atoms, 49 k-points, further k-points of its own for the field's response): 29 s on 4 vCPUs (Intel Xeon 6975P-C).", "Our DFT code, RPA@r²SCAN dielectric matrix at one q-point with its ground state (8 atoms, 4 k-points, 987 empty bands, 150 eV screening cutoff): 20 s on 16 vCPUs (Intel Xeon).", "Our DFT code, DD-RSH-CAM single point (8 atoms, 49 k-points): 60 s on 16 vCPUs (Intel Xeon).", "Our DFT code, DD-RSH-CAM's screened stand-in single point with band energies (8 atoms, 49 k-points, bands at 1 k-point): 51 s on 16 vCPUs (Intel Xeon).", "Our DFT code, r²SCAN single point, 2 runs (8 atoms): 5 s (49 k-points) and 12 s (196 k-points) on 4 vCPUs (AMD EPYC).", "Our DFT code, r²SCAN single point with band energies, 2 runs (8 atoms, 49 k-points): 9 s (bands at 9 k-points) and 11 s (bands at 41 k-points) on 4 vCPUs (AMD EPYC).", "Our DFT code, HSE06 single point with band energies (8 atoms, 49 k-points, bands at 1 k-point): 26 s on 16 vCPUs (AMD EPYC).", "Our DFT code, r²SCAN single point with band energies (8 atoms, 100 k-points, bands at 4 k-points): 16 s on 4 vCPUs (Intel Xeon).", "Our DFT code, r²SCAN DFPT Γ-point phonons, permittivity and Born charges with their ground state (8 atoms, 49 k-points, further k-points of its own for the field's response): 14 s on 16 vCPUs (AMD EPYC).", "pydefect, finite-size charge corrections, 8 runs: 2 to 3 s each on 4 vCPUs, summing to 21 s.", "Its runs, timed or not, include those on the perfect crystal, and the semilocal search for the defect's structures."]}}